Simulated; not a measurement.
{"formula": "Ba2RhIr3Sn4", "space_group": "P-4m2", "property": "plasma frequency and Fermi velocity", "method": {"name": "r²SCAN", "program": "Our DFT code and BoltzTraP2 26.3.1", "known_error": "In our tests on 28 metals, its plasma frequencies missed the measured ones by 13% in the median and were mostly too high, most of all in the magnets Fe and FeSn, at 1.7 and 2.6 times the measured."}, "notes": ["BoltzTraP2 interpolated the bands from 594 irreducible k-points. The sums over the Fermi surface are at 300 K, without spin–orbit coupling. The plasma frequency is Drude's, unscreened. All electrons are taken to have one mean free path λ, which isn't calculated. Correlations that make electrons heavier are left out."], "structure": {"cell": {"a": 4.628, "c": 10.881}, "sites": [["Ba", "2g", 0, 0.5, 0.2457], ["Rh", "1a", 0, 0, 0], ["Ir", "1b", 0.5, 0.5, 0], ["Ir", "2g", 0, 0.5, 0.6276], ["Sn", "1c", 0.5, 0.5, 0.5], ["Sn", "1d", 0, 0, 0.5], ["Sn", "2g", 0, 0.5, 0.8772]], "relaxed_in": "r²SCAN", "starting_structure": "a calculated one from the Alexandria database"}, "values": {"plasma_frequency_eV": 3.28, "rms_fermi_velocity_1e5_m_per_s": 3.86, "resistivity_times_mean_free_path_1e-16_ohm_m2": 19.1, "lowest_plasma_frequency_eV": 1.66, "highest_plasma_frequency_eV": 3.84, "resistivity_times_mean_free_path_along_best_axis_1e-16_ohm_m2": 13.9, "resistivity_times_mean_free_path_along_worst_axis_1e-16_ohm_m2": 77.6}, "ground_state": {"method": "r²SCAN", "program": "our DFT code", "energy_above_hull_meV_per_atom": 6, "magnetic_order": "none"}, "repeats": [{"of": "a sum over the Fermi surface", "report": ["Fermi surface at 300 K, on the structure that our DFT code relaxed, by BoltzTraP2 on VASP's bands in r²SCAN without spin–orbit coupling.", "The plasma frequency is 3.84 eV in the ab plane and 1.66 along c, with a root mean square of 3.28. The root-mean-square velocity is 3.85 × 10⁵ m/s. On its own k-mesh and at 300 K, this sum has 0.65 states per eV and atom at the Fermi level.", "With one mean free path for all electrons, the resistivity times that path is 13.9 × 10⁻¹⁶ Ω m² in the ab plane and 77.8 along c, with a harmonic mean of 19.2.", "Each run chooses its own uniform k-mesh, which here has 7,056 points, so part of any difference from another run may be the mesh's."], "run_times": {"this_calculation": ["BoltzTraP2, band interpolation and Boltzmann transport, 4 runs (10 atoms, 11 bands): from 4 s (40 irreducible k-points) to 10 s (594 irreducible k-points) on 4 vCPUs (AMD EPYC), summing to 24 s."]}}], "notes_on_the_results": {"notes": ["The plasma frequency is 3.84 eV in the ab plane and 1.66 along c, with a root mean square of 3.28. On their own k-mesh, these sums have 0.65 states per eV and atom at the Fermi level.", "The resistivity times λ is 13.9 × 10⁻¹⁶ Ω m² in the ab plane and 77.6 along c, with a harmonic mean of 19.1."]}, "run_times": {"this_property": ["Our DFT code, r²SCAN single point with band energies (10 atoms, 196 k-points, bands at 40 k-points): 34 s on 4 vCPUs (AMD EPYC).", "Our DFT code, r²SCAN single point with band energies, 6 runs (10 atoms, 196 k-points): from 19 s (bands at 98 k-points) to 41 s (bands at 320 k-points) on 16 vCPUs (AMD EPYC), summing to 3.1 min.", "BoltzTraP2, band interpolation and Boltzmann transport, 4 runs (10 atoms, 11 bands): from 3 s (40 irreducible k-points) to 8 s (594 irreducible k-points) on 4 vCPUs (AMD EPYC), summing to 20 s.", "Together these used 54 vCPU-minutes."]}}